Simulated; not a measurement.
{"formula": "InSnSe", "space_group": "I4/mmm", "property": "Bader charges", "method": {"name": "r²SCAN+rVV10, with Bader's analysis of the density", "program": "our DFT code", "known_error": "In our tests on over 100 crystals, our DFT code's and VASP's mean charges of an element differed by 0.01 e in the median, and by about 0.3 e at most, in perchlorates, where our DFT code's match a calculation with all the electrons."}, "notes": ["Sites are numbered by element in the order of the structure's list, and are given only where an element's atoms differ by 0.05 e or more.", "A Bader charge is not an oxidation state: in a salt it's usually smaller, and in an alloy it also counts how the atoms share the space.", "Our own script averages the atoms' charges, and gives any maximum of the density on a bond between two like atoms of a non-metal or metalloid to those atoms.", "Electrons between the atoms, as in an electride, count as an atom's unless the density has a maximum there.", "The values leave out spin–orbit coupling."], "values": {"mean_charges_e": {"In": 0.81, "Sn": 0.12, "Se": -0.92}, "charges_of_unlike_sites_e": {"Sn1": -0.06, "Sn2": 0.29}, "mean_basin_volumes_Å3": {"In": 21.4, "Sn": 26.8, "Se": 29.5}}, "structure": {"cell": {"a": 4.225, "c": 17.394}, "sites": [["In", "4e", 0, 0, 0.1685], ["Sn", "2a", 0, 0, 0], ["Sn", "2b", 0, 0, 0.5], ["Se", "4e", 0, 0, 0.3278]], "relaxed_in": "r²SCAN+rVV10", "starting_structure": "a calculated one from the Alexandria database"}, "ground_state": {"method": "r²SCAN+rVV10", "program": "our DFT code", "energy_above_hull_meV_per_atom": 82, "magnetic_order": "none"}, "run_times": {"this_property": ["Our DFT code, r²SCAN+rVV10 single point with Bader charges (6 atoms, 576 k-points): 15 s on 4 vCPUs (Intel Xeon)."]}}